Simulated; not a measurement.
{"formula": "CaMg2Co9", "space_group": "R-3m", "property": "magnetic moments under pressure", "method": {"name": "r²SCAN, from cells of slightly less and more volume with the shape and atoms relaxed, at 0 K", "program": "dft", "known_error": "In our tests of r²SCAN on three strongly magnetic metals, the net moment's fall with pressure was within 12% of the measured one in two of them, but three times too small in YFe₂, and in 29 crystals whose d ln m/d ln V was 1 or more, another meta-GGA found no magnetic order in half, and typically differed by a factor of two in the rest."}, "notes": ["The remaining notes are on the crystal's structure and ground state.", "r²SCAN puts the magnetic metals Cr, Fe and Co too low in energy beside many of their compounds, so one that has been made can seem unstable, most of all where that element is among its competing phases.", "r²SCAN can give a metal moments that are too large, or that the real one lacks, and can choose the wrong order."], "values": {"log_moment_slope_with_log_volume": 0.48, "hydrostatic_bulk_modulus_GPa": 118}, "structure": {"cell": {"a": 4.923, "c": 23.245}, "sites": [["Ca", "3a", 0, 0, 0], ["Mg", "6c", 0, 0, 0.1448], ["Co", "3b", 0, 0, 0.5], ["Co", "6c", 0, 0, 0.3343], ["Co", "18h", 0.165, 0.835, 0.2492]], "relaxed_in": "r²SCAN", "starting_structure": "a guess, made by putting other elements into another crystal's structure, and relaxing or resizing it with learned potentials"}, "ground_state": {"method": "r²SCAN", "program": "dft", "energy_above_hull_meV_per_atom": 86, "magnetic_order": "ferromagnetic"}, "notes_on_the_results": {"notes": ["With 2% less and more volume (steps of 0.02 in ln V), and the shape and atoms relaxed, in the same magnetic order, the pressure changes by +2.49 and −2.25 GPa, which is a bulk modulus of 118 GPa. Each 1% of volume changes a by 0.42% and c by 0.17%.", "The integral of the spin density's size, which is 1.58 μB per atom, changes by −0.99% when squeezed and by +0.93% when stretched, so d ln m/d ln V is 0.48. The net moment changes by −0.133 and +0.125 μB per formula unit."]}, "run_times": {"this_property": ["r²SCAN relaxation in a fixed cell, 7 runs (12 atoms, 500 k-points, spin-polarised): from 13 s (1 step) to 51 s (3 steps) on 16 vCPUs (Intel Xeon), summing to 4.0 min."]}}